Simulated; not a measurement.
{"material": "Pm-3m FeRh(100) on R-3m Sr₂NI(11-20)", "family": "metals on semiconductors and insulators", "design": {"substrate": "Sr2NI", "film": "FeRh", "fit": 1}, "method": "One abrupt interface between two stoichiometric slabs in vacuum, at 0 K, with the film strained to the substrate. Indices are on the axes of each space group's standard setting. Each crystal was relaxed beforehand in r²SCAN+rVV10 in VASP. The learned potential PET-MAD ranked its faces and endings, and with D3 chose the arrangement, and but for magnetic metals and some other magnets set the film's thinning and inner displacements and each slab's far face, which DFT holds as they are. r²SCAN+rVV10 in our DFT code (PAW, 480 eV, dipole correction) relaxed up to 6 Å on each side of the interface, and the same atoms of each slab alone, for up to three pairs of endings. The values are those of the pair with the highest work of separation less the cost of its two cuts, which is the potential's less what the bare slabs gain in DFT. Band edges are those of the unstrained bulk crystals in HSE06, plus any spin–orbit shift from r²SCAN in VASP, lined up by the atoms' potentials in each slab's middle, and followed to the interface along any field there.", "check_against_measurements": {"summary": "The barriers were compared with published measurements on 249 pairs, whatever face was measured and with a pair's two barriers related by its measured gap, and were 0.45 eV off for electrons and 0.53 for holes (root mean square), with the largest misses on wide gaps. Their differences between two substrates under one metal beat predicting none, though for electrons only narrowly without the gaps of over 5 eV, but those between two metals on one substrate didn't: they were 0.44 eV off against 0.38, though 70% of those measured at 0.2 eV or more had the right sign. The works were compared with those of 62 pairs, mostly from liquid drops on ceramics or glass and then raised by 28% (the median by which the solid metals' calculated surface energies exceed their liquids' measured surface tensions), and were 0.76 J/m² too high on average, most of all on nitrides, SiC and diamond, and their differences were worse than predicting none (1.04 against 0.54 J/m²). The dipole is unchecked. Where two metals' barriers were calculated to differ by 0.65 eV or more, the measured difference was typically a third of that, so a ranking of metals is the calculation's, and may not hold in real contacts. The 25 electron barriers that were calculated at 0.6 eV or less, with 1.5 eV or more for holes, were 0.5 eV too low on average. About a fifth of the library was added after this comparison: most of its magnets, ordered alloys and semimetals, every crystal of over 24 atoms, and those with Pr, Nd or a noble gas. Eleven electron barriers with those metals, seven of them Cr's, were then 0.77 eV off, or 0.43 without Cr on BN, which was 2.2 eV too low. Three more were stopped unfinished.", "properties": {"electron barrier": {"bar": "missed, with an error in a change of substrate of 0.63 eV, against a bar of 0.40 and 1.31 for predicting no change", "least_change_taken_as_resolved": "0.65 eV"}, "hole barrier": {"bar": "missed, with an error in a change of substrate of 0.80 eV, against a bar of 0.40 and 1.71 for predicting no change", "least_change_taken_as_resolved": "0.8 eV"}}, "failed": {"a barrier's change between two metals on one substrate": "an error of 0.44 eV, against a bar of 0.40 and 0.38 for predicting no change", "work of separation": "an error in a change of 1.04 J/m², against a bar of 0.45 and 0.54 for predicting no change"}}, "known_limit": "Against measurements of liquid metals on crystals with a gap, this method's works of separation did worse than predicting no change. They are those of ideal, clean faces, and can be many times the measured ones, above all on diamond, SiC and nitrides. Our DFT code often warns that a k-mesh, which is shifted off Γ, lacks the crystal's symmetry. For 107 bulk crystals with that warning, the HSE06 gaps were within 0.1 eV of VASP's. Its effect on the slabs is untested.", "warnings": ["r²SCAN often makes a magnetic metal's moments too large, as it may FeRh's.", "Nothing tests how far the two crystals would react in time, or whether this interface could be grown. Other faces, endings or oxygen contents can give very different values."], "substrate": {"formula": "Sr2NI", "space_group": "R-3m", "lattice_lengths_A": [4.003, 4.003, 23.135], "face": "(11-20)", "cells_in_the_ending": 1, "outer_planes_before_relaxing": "Sr₂NI, Sr₂NI at 2.0 Å", "on_the_relaxed_bare_face": "each element's outermost atom lies at a depth of 0.0 Å for I, 0.6 Å for Sr and 1.0 Å for N", "hse06_gap_eV": 2.8, "r2scan_rvv10_gap_without_spin_orbit_coupling_eV": 2.2, "spin_orbit_coupling_included": true, "bare_ionisation_energy_eV": 3.77, "bare_electron_affinity_eV": 0.97}, "film": {"formula": "FeRh", "space_group": "Pm-3m", "lattice_lengths_A": [2.984, 2.984, 2.984], "face": "(100)", "cells_in_the_ending": 1, "outer_planes_before_relaxing": "Rh, Fe at 1.5 Å, Rh at 3.0 Å", "on_the_relaxed_bare_face": "each element's outermost atom lies at a depth of 0.0 Å for Rh and 1.3 Å for Fe", "note": "The lattice lengths are the unstrained crystal's, and the bare levels the strained film's.", "bare_work_function_eV": 4.39}, "fit": "6 cells of FeRh(100) on 1 of Sr₂NI(11-20), with [01-2] along [1-100], in 53.5 Å² and 84 atoms; the film is strained by +4.9% and −4.6% in the plane and −0.1% along its normal", "values": {"electron_barrier_eV": 1.32, "hole_barrier_eV": 1.48, "work_of_separation_J_per_m2": 1.26, "shortest_distance_across_A": 2.71, "interface_dipole_eV": 2.11}, "standard_errors": {}, "definitions": {"electron_barrier_eV": "The substrate's conduction edge less the Fermi level.", "hole_barrier_eV": "The Fermi level less the substrate's valence edge.", "work_of_separation_J_per_m2": "The energy to part the interface into two relaxed slabs, with the film still strained.", "shortest_distance_across_A": "The shortest distance between an atom of the substrate and one of the film.", "interface_dipole_eV": "How far joining raises the film's levels against the substrate's, from where a common vacuum level puts them."}, "search": ["the learned potential PET-MAD, with D3's dispersion, relaxed 32 placings of 2 pairs of endings, and has a work of separation of 1.32 J/m² for this one", "Sr₂NI ends, before relaxing and in one cell of its face, in Sr₂NI, Sr₂NI at 2.0 Å", "FeRh ends, before relaxing and in one cell of its face, in Rh, Fe at 1.5 Å, Rh at 3.0 Å", "the potential has no spin, and was given V in place of Fe", "in the search, magnetic FeRh kept its bulk's structure throughout"], "other_endings": ["in the same DFT with FeRh ending in Fe, Rh at 1.5 Å, Fe at 3.0 Å, which ranks 0.48 J/m² behind: electron barrier 0.50 eV, hole barrier 2.30 eV, dipole +2.15 eV and work of separation 0.98 J/m², with a bare work function of 3.62 eV for FeRh and Fe–N nearest across (its joined cell's furthest atom, of N, moved 1.96 Å; less sure, for a field in a slab and a rearranged joined cell)"], "bonding": "shortest distance across 2.71 Å (Rh–I, the film's atom first); contacts within 1.17 times their covalent radii and 0.7 Å of both atoms' shortest: Rh–I 3.7 per nm² at 2.71–2.72 Å, Rh–Sr 15.0 per nm² at 2.99–3.56 Å, Fe–Sr 3.7 per nm² at 3.63–3.64 Å", "magnetism": ["bulk FeRh is ferromagnetic, with 3.4 µB on Fe and 1.1 µB on Rh and 4.4 µB for each formula unit, which came lowest from 4 collinear starts in VASP's r²SCAN before it was relaxed, by 55 meV for each magnetic atom; longer and non-collinear orders weren't tried, and the real crystal's may differ", "in our DFT code's spheres, which differ from VASP's, its magnetic atoms nearest the interface have 3.4 µB on Fe, against 3.4 µB on Fe at the bare face; inside the slab they have 3.4 µB on Fe", "with spins started as in the bulk, the joined cell has 105.7 µB, and its parts 107.5"], "moments_of_the_structures_atoms_bohr_magnetons": [-0.0, -0.0, 0.0, -0.0, -0.0, -0.0, 0.0, -0.0, -0.0, -0.0, -0.0, -0.0, -0.0, -0.0, -0.0, -0.0, -0.0, -0.0, -0.0, -0.0, -0.0, -0.0, 0.0, -0.0, -0.0, -0.0, -0.0, 0.0, 0.0, 0.0, -0.0, 0.0, -0.0, -0.0, 0.13, 0.02, 3.37, 1.03, 3.39, 1.08, 3.43, 1.09, 3.42, 0.98, 3.37, 1.03, 3.39, 1.08, 3.44, 1.08, 3.39, 1.0, 3.37, 1.03, 3.39, 1.08, 3.43, 1.07, 3.42, 0.88, 3.37, 1.03, 3.39, 1.08, 3.44, 1.07, 3.42, 0.88, 3.37, 1.03, 3.39, 1.08, 3.43, 1.08, 3.41, 1.0, 3.37, 1.03, 3.39, 1.08, 3.44, 1.09, 3.42, 0.98], "structure": {"cell_A": [[6.933, 0.0, 0.0], [2.311, 7.712, 0.0], [0.0, 0.0, 43.2]], "symbols": "Sr Sr N I Sr Sr N I Sr Sr N I Sr Sr N I Sr Sr N I Sr Sr N I Sr Sr N I Sr Sr N I Sr Sr N I Fe Rh Fe Rh Fe Rh Fe Rh Fe Rh Fe Rh Fe Rh Fe Rh Fe Rh Fe Rh Fe Rh Fe Rh Fe Rh Fe Rh Fe Rh Fe Rh Fe Rh Fe Rh Fe Rh Fe Rh Fe Rh Fe Rh Fe Rh Fe Rh", "substrate_atoms": 36, "positions_from_the_learned_potential_A": [[1.99, 1.2, 7.58], [7.25, 6.51, 7.58], [6.93, 0.0, 8.04], [4.62, 3.85, 7.05], [5.7, 1.42, 9.54], [3.53, 6.3, 9.54], [3.46, 0.0, 9.37], [8.09, 3.85, 9.4], [2.26, 1.29, 11.51], [6.99, 6.42, 11.51], [9.24, 7.71, 11.64], [4.62, 3.85, 11.53], [5.78, 1.31, 13.52], [3.47, 6.4, 13.52], [3.47, 0.0, 13.52], [8.09, 3.86, 13.52], [2.31, 1.31, 15.52], [6.93, 6.4, 15.52], [6.93, 0.0, 15.52], [4.62, 3.86, 15.52], [5.78, 1.31, 17.52], [3.47, 6.4, 17.52], [3.47, 0.0, 17.52], [8.09, 3.86, 17.52], [2.3, 1.3, 19.49], [6.94, 6.42, 19.49], [0.0, 0.0, 19.51], [4.63, 3.85, 19.53], [5.76, 1.34, 21.58], [3.5, 6.38, 21.58], [3.47, 0.0, 21.46], [1.16, 3.86, 21.52], [2.28, 1.35, 23.35], [6.98, 6.37, 23.36], [0.01, 0.0, 23.36], [4.64, 3.86, 23.43], [6.57, 6.43, 36.15], [4.84, 0.65, 34.66], [6.57, 6.43, 33.17], [4.84, 0.65, 31.68], [6.57, 6.43, 30.19], [4.84, 0.65, 28.7], [6.57, 6.43, 27.21], [4.84, 0.65, 25.72], [0.02, 0.0, 36.15], [0.6, 1.93, 34.66], [0.02, 0.0, 33.17], [0.6, 1.93, 31.68], [0.02, 0.0, 30.19], [0.6, 1.93, 28.7], [0.02, 0.0, 27.21], [0.6, 1.93, 25.72], [2.72, 1.29, 36.15], [3.3, 3.22, 34.66], [2.72, 1.29, 33.17], [3.3, 3.22, 31.68], [2.72, 1.29, 30.19], [3.3, 3.22, 28.7], [2.72, 1.29, 27.21], [3.3, 3.22, 25.72], [5.42, 2.58, 36.15], [5.99, 4.5, 34.66], [5.42, 2.58, 33.17], [5.99, 4.5, 31.68], [5.42, 2.58, 30.19], [5.99, 4.5, 28.7], [5.42, 2.58, 27.21], [5.99, 4.5, 25.72], [1.18, 3.86, 36.15], [1.76, 5.79, 34.66], [1.18, 3.86, 33.17], [1.76, 5.79, 31.68], [1.18, 3.86, 30.19], [1.76, 5.79, 28.7], [1.18, 3.86, 27.21], [1.76, 5.79, 25.72], [3.87, 5.15, 36.15], [4.45, 7.07, 34.66], [3.87, 5.15, 33.17], [4.45, 7.07, 31.68], [3.87, 5.15, 30.19], [4.45, 7.07, 28.7], [3.87, 5.15, 27.21], [4.45, 7.07, 25.72]], "relaxed_positions_A": [[1.99, 1.2, 7.58], [7.25, 6.51, 7.58], [6.93, 0.0, 8.04], [4.62, 3.85, 7.05], [5.7, 1.42, 9.54], [3.53, 6.3, 9.54], [3.46, 0.0, 9.37], [8.09, 3.85, 9.4], [2.26, 1.29, 11.51], [6.99, 6.42, 11.51], [9.24, 7.71, 11.64], [4.62, 3.85, 11.53], [5.78, 1.31, 13.52], [3.47, 6.4, 13.52], [3.47, 0.0, 13.52], [8.09, 3.86, 13.52], [2.31, 1.31, 15.52], [6.93, 6.4, 15.52], [6.93, 0.0, 15.52], [4.62, 3.86, 15.52], [5.78, 1.31, 17.52], [3.47, 6.4, 17.52], [3.47, 0.0, 17.52], [8.09, 3.86, 17.52], [2.3, 1.3, 19.49], [6.94, 6.41, 19.49], [0.0, 0.0, 19.51], [4.62, 3.86, 19.53], [5.77, 1.33, 21.57], [3.48, 6.38, 21.57], [3.47, 0.0, 21.47], [1.16, 3.86, 21.51], [2.27, 1.36, 23.36], [6.98, 6.36, 23.36], [-0.0, -0.0, 23.43], [4.63, 3.86, 23.43], [6.57, 6.43, 36.08], [4.83, 0.65, 34.59], [6.57, 6.43, 33.1], [4.83, 0.65, 31.61], [6.57, 6.43, 30.1], [4.81, 0.64, 28.62], [6.58, 6.45, 26.97], [4.91, 0.68, 25.66], [0.02, 0.01, 36.08], [0.6, 1.93, 34.59], [0.02, 0.01, 33.1], [0.6, 1.93, 31.61], [0.02, 0.01, 30.08], [0.61, 1.95, 28.62], [0.02, 0.0, 27.12], [0.48, 1.87, 25.71], [2.71, 1.29, 36.08], [3.29, 3.22, 34.59], [2.71, 1.29, 33.1], [3.29, 3.22, 31.61], [2.71, 1.29, 30.1], [3.27, 3.2, 28.61], [2.71, 1.27, 26.97], [3.33, 3.25, 25.73], [5.41, 2.58, 36.08], [5.99, 4.5, 34.59], [5.41, 2.58, 33.1], [5.99, 4.5, 31.61], [5.41, 2.58, 30.08], [6.01, 4.52, 28.61], [5.4, 2.57, 27.11], [5.95, 4.47, 25.73], [1.17, 3.86, 36.08], [1.75, 5.79, 34.59], [1.17, 3.86, 33.1], [1.75, 5.79, 31.61], [1.17, 3.86, 30.1], [1.74, 5.77, 28.62], [1.17, 3.86, 26.97], [1.87, 5.86, 25.7], [3.87, 5.15, 36.08], [4.45, 7.07, 34.59], [3.87, 5.15, 33.1], [4.45, 7.07, 31.61], [3.87, 5.14, 30.08], [4.47, 7.08, 28.62], [3.88, 5.15, 27.11], [4.38, 7.04, 25.67]], "largest_force_eV_per_A": 0.066}, "notes_on_the_results": {"warnings": ["Real FeRh is ferromagnetic only above about 370 K, and an antiferromagnet below that (Barton et al., Sci. Rep. 7, 44397)."]}, "run_times": ["structure search with the learned potential PET-MAD and D3 (84 atoms): 125 s on 16 vCPUs (AMD EPYC).", "r²SCAN+rVV10 potentials and edges of a bulk crystal in our DFT code (4 atoms): 5 s on 16 vCPUs (AMD EPYC).", "HSE06 band edges of a bulk crystal in our DFT code (4 atoms): 7 s on 16 vCPUs (AMD EPYC).", "r²SCAN+rVV10 relaxation of a slab in our DFT code, 5 runs (36 to 84 atoms): 93 to 3,169 s each on 16 vCPUs (Intel Xeon).", "r²SCAN+rVV10 single point of a slab in our DFT code, 2 runs (84 atoms): 327 to 726 s each on 60 vCPUs (Intel Xeon).", "r²SCAN+rVV10 single point of a slab in our DFT code, 3 runs (36 to 48 atoms): 37 to 125 s each on 16 vCPUs (AMD EPYC, Intel Xeon)."]}